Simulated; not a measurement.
{"step": "CH3NH* → CH3* + NH*", "face": "tetragonal MoSi₂(110)", "about": "Part of a network of reactions for the thermal atomic layer deposition of MoSi2 on itself. The slab was cut from the crystal at rev-vdW-DF2's lattice (a = 3.215, c = 7.867 Å), and is 6.8 Å thick, with its lowest 50% of atoms held and Mo and Si outermost. In rev-vdW-DF2 its surface energy is 8% above that of the lowest face that was tried, (112), at chemical potentials midway between those of the film's equilibria with its two neighbouring solids. In rev-vdW-DF2's tests of this slab with Cl, CO and an adatom, a finer k-mesh than the energies' moved an energy of adsorption by up to 0.005 eV (0.2%), a wider cell (where the site was the same) by 0.007 eV (0.3%), and more held layers by 0.04 eV (2.1%), where the percentages are of those energies' mean size. The film is taken to be this form of the crystal, though it may grow in another, or be amorphous.", "method": "Plane-wave PAW DFT in our DFT code. rev-vdW-DF2 made the structures and vibrations, from starts that learned potentials proposed, and r²SCAN+rVV10, optB88-vdW and RPBE are single points on those structures. optB88-vdW is close kin to rev-vdW-DF2, so their agreement shows little, and RPBE has no dispersion, so it binds large fragments too weakly. A star marks what is adsorbed. Each fragment is alone in its cell on a clean face, where a film that grows is crowded and rough. Energies are electronic, with no zero-point energy unless they say so. The slab is Mo28Si56, with its lowest 42 atoms held, in a cell of 1.25 nm² by 22.5 Å, with a dipole correction. Its k-mesh is 2×2 shifted for structures and 3×3 for energies, which are extrapolated from a Gaussian smearing of 0.2 eV. Each energy had a search for lower electronic states. rev-vdW-DF2's also tested for a magnet, and the other methods have spin only where it found one. Wavenumbers are with the slab held still, so by the reduced mass the stretch of a bond to one of its atoms is too low, by up to about half where that atom is much the lighter. Reactants and products are each at their lowest found, and apart, from runs that aren't among those timed here. Atoms count as bonded within 1.22 times the sum of their covalent radii plus 0.1 Å, and hollows of different stacking aren't told apart.", "search": "The learned potential PET-MAD began 18 scans and 40 guesses with the bonds half made, and refined the lowest, which it also tried at 24 other places. Another learned potential climbed from 32 copies of the lowest tops. DFT tried 1 of the lowest paths, and a lower one may exist. Moves between sites and conformers are taken to be faster than the step. One calculator jumped between all these structures, which is the likely cause of any warning on its trajectory's energy.", "known_errors": ["Against 15 barriers of small molecules on Ru, Rh, Ir and NiAl, derived from measurements (three are those of functionals that match molecular beams, one of them RPBE), the mean absolute error was 0.41 eV (46% of the mean size) in rev-vdW-DF2, 0.50 (55%) in r²SCAN+rVV10, 0.35 (39%) in optB88-vdW and 0.16 (18%) in RPBE. On average rev-vdW-DF2 put the 7 from the gas 0.56 eV (77%) too low, the 5 splittings on the surface 0.29 eV (31%) too low and the 3 recombinations 0.28 eV (22%) too high. In rev-vdW-DF2, 29 differences between them of over 0.2 eV (0.87 on average) were 58% off, and 86% had the right sign. So rev-vdW-DF2 missed our pass mark (0.2 eV and 25%, with differences under 50% off and 85% right in sign). RPBE met it. Trends between faces are barely tested. No measured case had a halogen, a precursor or a large ligand, or was on Mo or a silicide.", "A random 162 steps were searched again on PET-MAD alone, about three times as hard and from another seed. In rev-vdW-DF2 its top was over 0.1 eV lower (about 14% of a typical barrier) in 24, and that much higher in 11. Only 10 of the lower ones were converged saddles that lead to the products, and those were at most 0.5 eV lower.", "As a test of the program alone, VASP made r²SCAN+rVV10 single points on the same structures for 1099 steps of smaller fragments without spin. Its barriers differed from our DFT code's by a mean 0.004 eV (0.6% of their mean size), and by at most 0.03."], "outcome": "The top is a saddle that was converged on DFT's forces, with a negative curvature along its mode. DFT relaxations from its two sides gave the structures before and after it. Those could stop at 0.05 eV/Å, so either may be a shelf and no true minimum.", "top_above_the_reactants_eV": {"rev-vdW-DF2": 1.56, "r²SCAN+rVV10": 1.6, "optB88-vdW": 1.59, "RPBE": 1.69, "range": "0.13 eV, 8% of their mean size (0.04 eV without RPBE)"}, "reaction_energy_eV": {"rev-vdW-DF2": -0.54, "r²SCAN+rVV10": -0.67, "optB88-vdW": -0.53, "RPBE": -0.37, "range": "0.30 eV, 57% of their mean size (0.14 eV without RPBE)", "signs": "agree"}, "rates": {"about": "By transition-state theory, at kT/h over the highest in free energy of the top and the two sides, with no tunnelling, diffusion or count of equivalent paths. Where two fragments meet, a constant is per site, and is to be multiplied by both coverages. The adsorbate's atoms vibrate harmonically on a rigid slab, with imaginary modes and those under 50 cm⁻¹ raised to that, which understates the entropy of what is loosely bound.", "°C": [200, 300, 400], "forward": {"rev-vdW-DF2_zero_point_change_to_the_top_eV": -0.13, "rev-vdW-DF2_prefactor_over_the_top_at_300_°C_per_s": "1.1e+13", "log10_rate_constant_per_s": {"rev-vdW-DF2": [-2.2, 0.5, 2.5], "r²SCAN+rVV10": [-2.7, 0.1, 2.1], "optB88-vdW": [-2.6, 0.2, 2.2], "RPBE": [-3.7, -0.7, 1.4], "range": [1.5, 1.2, 1.1], "range_without_RPBE": [0.5, 0.4, 0.4]}}, "backward": {"rev-vdW-DF2_zero_point_change_to_the_top_eV": 0.0, "rev-vdW-DF2_prefactor_over_the_top_at_300_°C_per_s": "1.2e+13", "log10_rate_constant_per_s": {"rev-vdW-DF2": [-9.3, -5.3, -2.5], "r²SCAN+rVV10": [-11.2, -6.9, -3.9], "optB88-vdW": [-9.6, -5.6, -2.8], "RPBE": [-9.0, -5.1, -2.3], "range": [2.2, 1.8, 1.6], "range_without_RPBE": [1.9, 1.6, 1.4]}}}, "in_rev-vdW-DF2": {"apart": {"CH3NH*": "N to 1 Mo and 1 Si", "CH3*": "C to 1 Mo and 1 Si; H to 1 Mo", "NH*": "N to 2 Mo and 2 Si"}, "along_the_path": {"before": {"eV_against_the_top_on_the_structures_mesh": -0.69, "parting_C1–N5_Å": 1.49, "bonded": "N to 2 Si"}, "top": {"eV_against_the_top_on_the_structures_mesh": 0.0, "parting_C1–N5_Å": 1.91, "bonded": "C to 1 Mo; N to 1 Mo and 2 Si"}, "after": {"eV_against_the_top_on_the_structures_mesh": -2.03, "parting_C1–N5_Å": 3.06, "bonded": "C to 1 Mo; N to 2 Mo and 2 Si"}}, "at_the_top": {"bonds_to_the_slab_Å": {"C1–Mo(s)": [2.51], "N5–Si(s)": [1.93, 1.93], "N5–Mo(s)": [2.39]}, "own_bonds_Å": {"C1–H2": 1.11, "C1–H3": 1.09, "C1–H4": 1.09, "N5–H6": 1.02}, "bader_charge_e": -1.08, "bader_charges_e": {"C1": -0.09, "H2": 0.03, "H3": 0.04, "H4": 0.04, "N5": -1.49, "H6": 0.39}, "work_function_eV": {"clean": 4.45, "with_it": 3.97}, "d_band_centre_of_the_bonded_atoms_when_clean_eV": -0.11, "largest_move_of_a_slab_atom_Å": 0.13, "wavenumbers_cm-1": "619i 96 177 252 270 375 433 716 762 803 1054 1150 1329 1398 2813 3027 3107 3361", "structure_Å": "C1 0.00 0.00 2.41; H2 0.19 1.04 2.06; H3 0.86 -0.37 2.97; H4 -0.95 -0.04 2.95; N5 -0.27 -1.53 1.30; H6 -0.37 -2.08 2.16; Mo(s) 0.10 0.39 -0.07; Si(s) 0.98 -2.24 0.01; Si(s) -1.69 -1.74 0.01"}}, "run_times": ["a search for a fragment's poses with the learned potential PET-MAD (90 atoms): 182 s on 16 vCPUs (AMD EPYC).", "a search for a step's saddles with the learned potential PET-MAD (90 atoms): 1,603 s on 16 vCPUs (Intel Xeon).", "rev-vdW-DF2 search for a saddle and its ends in our DFT code, with the learned potential PET-MAD choosing the steps, 2 runs (90 atoms): 609 to 1,166 s each on 16 vCPUs (AMD EPYC, Intel Xeon).", "rev-vdW-DF2 relaxation of a slab in our DFT code (84 atoms): 23 s on 16 vCPUs (AMD EPYC).", "rev-vdW-DF2 single point on a slab in our DFT code, with a search for lower electronic states, 3 runs (84 to 90 atoms): 35 to 757 s each on 16 vCPUs (AMD EPYC, Intel Xeon).", "r²SCAN+rVV10 single point on a slab in our DFT code, with a search for lower electronic states, 2 runs (84 to 90 atoms): 251 to 320 s each on 16 vCPUs (Intel Xeon).", "optB88-vdW single point on a slab in our DFT code, with a search for lower electronic states, 2 runs (84 to 90 atoms): 38 to 63 s each on 16 vCPUs (AMD EPYC, Intel Xeon).", "RPBE single point on a slab in our DFT code, with a search for lower electronic states, 2 runs (84 to 90 atoms): 39 to 101 s each on 16 vCPUs (Intel Xeon).", "searches for saddles and their ends with a learned potential, and not DFT (90 atoms): 18 s on one shared H100.", "rev-vdW-DF2 force constants of an adsorbate by finite differences in our DFT code (90 atoms): 973 s on 16 vCPUs (Intel Xeon)."]}